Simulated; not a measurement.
{"formula": "MnN4H8Cl2", "space_group": "C2/m", "property": "lattice thermal conductivity", "of": {"temperature_K": 600}, "method": {"name": "the phonons' Boltzmann equation with three-phonon, four-phonon and isotope scattering but none by spins, and wave-like tunnelling between branches, on forces from r²SCAN+rVV10", "program": "The DFT code, phono3py 4.13 and FourPhonon 1.3, with our own scripts for the force constants", "known_error": "In our tests near 300 K, some in PBEsol, crystals that were too anharmonic for this method or had imaginary modes came out at 0.3 to 4 times the measured value."}, "notes": ["Wavevectors q are in the reciprocal axes of the conventional cell.", "The remaining notes are on the crystal's structure and ground state.", "Without a U, the gap in r²SCAN+rVV10 of a compound with moments on an open d shell can be several times too narrow.", "r²SCAN+rVV10 can choose the wrong magnetic order, or give one to a crystal that really has none."], "caution": "Some of these results are doubtful; see the notes after them.", "values": {"conductivity_W_per_m_K": null}, "structure": {"cell": {"a": 8.927, "b": 7.96, "c": 4.25, "beta": 107.17}, "sites": [["Mn", "2a", 0, 0, 0], ["N", "8j", 0.0518, 0.1982, 0.3979], ["H", "8j", 0.0531, 0.3151, 0.2993], ["H", "8j", 0.1607, 0.1749, 0.5547], ["Cl", "4i", 0.2896, 0, 0.0265]], "relaxed_in": "r²SCAN+rVV10", "starting_structure": "a measured one from the Crystallography Open Database"}, "ground_state": {"method": "r²SCAN+rVV10", "program": "dft", "energy_above_hull_meV_per_atom": 145, "magnetic_order": "antiferromagnetic"}, "notes_on_the_results": {"notes": ["The conductivity isn't settled, since the calculation gives its phonons a mean width of 60.8% of their frequencies, counting none as over 100%, which is too wide for the method, whose limit is 8%. That width may be the method's error, since the crystal has stiff bonds, with phonons up to 3472 cm⁻¹, and where such bonds swing, as in a molecular ion, this method can overstate four-phonon scattering. Without four-phonon scattering, whose calculated rates are unsure once they are so high, the mean width would be 6.9%. The fitted force constants give no imaginary phonon.", "Much of the heat would pass by tunnelling between modes, which this method overestimates in a crystal of weakly bound layers, chains or molecules. The solution itself came to 2.81 W/(m K), as a mean over directions. That and the figures below may be far off, and count as no values. In our tests, crystals that were too anharmonic mostly came out at 0.4 to 0.9 times their measured conductivities, but CuI at 4 times. The force constants were fitted to the forces in 48 randomly displaced supercells, with Born charges found by perturbation theory with PBEsol+U, on the crystal as relaxed in that, with a U of 3.9 eV on Mn.", "By direction, the solution came to 2.91 W/(m K) along a, 2.91 along b and 1.95 along c, and its principal values are 1.54, 2.91 and 3.98. The lowest lies 24° from c. The lowest isn't settled, since much of it is tunnelling between modes, which this method overestimates across weakly bound layers or chains. The middle principal value, 2.91, may be too high, since 95% of it is tunnelling between modes, which this method overestimates across weakly bound chains or molecules.", "The forces are those of the antiferromagnetic state that was calculated, at 0 K. Its spins then have less symmetry than the crystal, so the fit averages the force constants over their domains, and misses the harmonic forces by 0.5%. Heat that the spins carry is left out, and so is their scattering of phonons. That scattering would lower the lattice's part, above all where the spins are disordered. In our test at 300 K, MnF₂, MnO and MnTe, and NiO and Fe₂O₃ with a U, came out at 0.7 to 1.4 times their measured conductivities, but Cr₂O₃ at 3.4 times.", "The heat capacity is 2.74 MJ/(m³ K). In displacements as large as classical thermal motion's, the cubic forces are 21% of the harmonic ones. The strongest bonds set that figure, which says little of a loosely held atom. Over all the modes, most of which carry little heat, the phonons' widths are on average 60.8% of their frequencies, and would be 6.9% without four-phonon scattering. Four-phonon collisions make 60% of the scattering of those that carry the heat.", "Half of the heat is carried by phonons below 40 cm⁻¹, and nine tenths below 172, in a spectrum that reaches 3472 and whose widest gap runs from 1675 to 3369. Half is carried by free paths of over 3.5 nm, in modes that hold 0.38% of the heat capacity. Half is carried by phonons that are faster than 2.4 km/s, and half by those that live longer than 1.3 ps. These medians follow whichever modes still carry the heat, so more scattering can raise them.", "By frequency, in steps of 25 cm⁻¹ from zero, the shares of the heat are 17, 49, 18, 1, 3, 2, 2, 3 and 3%, with 4% above 225. By branch, counted from the lowest at each wavevector, the first 6 carry 29, 29, 26, 0, 1 and 2%, and the other 39 together 13%.", "These are the 8 modes with the largest shares of the heat on this mesh of 550 wavevectors, each with its number of equivalent wavevectors, its frequency, speed and lifetime, and their joint share: branch 3 at q = (0, 1/5, 0), ×2, 35 cm⁻¹, 4.0 km/s, 4.2 ps, 7.6%; branch 3 at q = (0, 0, 1/11), ×2, 40 cm⁻¹, 5.2 km/s, 1.7 ps, 4.3%; branch 3 at q = (1/5, 0, −1/11), ×2, 48 cm⁻¹, 5.0 km/s, 1.3 ps, 3.0%; branch 3 at q = (1/5, 0, 0), ×2, 36 cm⁻¹, 4.5 km/s, 1.5 ps, 2.9%; branch 1 at q = (1/5, 0, 0), ×2, 19 cm⁻¹, 2.4 km/s, 5.1 ps, 2.8%; branch 2 at q = (1/5, 0, 0), ×2, 20 cm⁻¹, 2.7 km/s, 3.7 ps, 2.5%; branch 3 at q = (0, 1/5, 1/11), ×4, 51 cm⁻¹, 4.2 km/s, 0.82 ps, 2.5%; branch 2 at q = (0, 1/5, 1/11), ×4, 32 cm⁻¹, 2.7 km/s, 1.8 ps, 2.3%. The modes nearest Γ also stand for the longer waves that the mesh misses, so their shares, and those of the lowest frequencies, depend on the mesh. The four-phonon rates are sampled at random, so the lifetime and share of a mode that is scattered mostly that way can be far off.", "It would be 21% higher without four-phonon scattering, the same with one isotope of each element, and the same by relaxation times. Tunnelling between modes gives 93% of it, or 2.6 W/(m K), which is left out of the shares of the heat above. In grains of 100 nm, whose walls scatter every phonon, it is 2.80 W/(m K), or 100% as much. That includes 2.6 W/(m K) of tunnelling, which was calculated again with the walls' scattering added to the modes' widths. Of the heat in those grains, tunnelling aside, half is carried below 41 cm⁻¹ and nine tenths below 174, and the lowest three branches carry 83%. Tunnelling isn't calculated again for the mean values without four-phonon scattering and with one isotope of each element, but is held at 2.6 W/(m K).", "By the fitted force constants, the lowest optical mode at Γ is 85 cm⁻¹, with 55% of its kinetic energy on Cl, 34% on N and 11% on H; and the lowest mode of the waves that double the cell, at q = (1/2, 1/2, 0), is 43 cm⁻¹, with 37% of its kinetic energy on Mn, 30% on Cl and 29% on N. A mode can be low because its atoms are heavy, so these shares needn't show which atom is held most loosely.", "At 600 K its phonons are strongly damped. Heat then also shifts their frequencies, which is left out, and can change the value by a third or more. The widths and the four-phonon share may be too high, and the conductivity too low, since the crystal has stiff bonds, with phonons up to 3472 cm⁻¹, and where such bonds swing, as in a molecular ion, this method can overstate four-phonon scattering. Hydrogen's zero-point motion is large, and its effect on the force constants is left out. In our test, r²SCAN gave LiH 1.5 times its measured conductivity, and NaH 3 times a pressed pellet's.", "A separate calculation of its harmonic spectrum, by frozen waves, found no imaginary mode at its own wavevectors."]}, "run_times": {"this_property": ["Drawing of randomly displaced supercells: 4 s on 4 vCPUs (AMD EPYC).", "r²SCAN+rVV10 single point, 52 runs (spin-polarised): from 8 s (90 atoms, 4 k-points) to 35 s (150 atoms, 2×2×2 k-mesh) on 16 vCPUs (AMD EPYC), summing to 15 min.", "PBEsol+U single point (30 atoms, 36 k-points, spin-polarised): 7 s on 16 vCPUs (AMD EPYC).", "PBEsol+U relaxation, 2 runs (30 atoms, spin-polarised): 16 s (120 k-points, 2 steps) and 17 s (36 k-points, 10 steps) on 16 vCPUs (AMD EPYC).", "PBEsol+U single point with band energies, 2 runs (30 atoms, 120 k-points, spin-polarised): 20 s (bands at 30 k-points) and 23 s (bands at 150 k-points) on 16 vCPUs (AMD EPYC).", "PBEsol+U DFPT permittivity and Born charges with their ground state (30 atoms, 36 k-points, further k-points of its own for the field's response, spin-polarised): 39 s on 16 vCPUs (AMD EPYC).", "phono3py and FourPhonon, phonon Boltzmann transport with three-phonon scattering and randomly sampled four-phonon processes, after a fit of force constants to given forces (15 atoms, 550 three-phonon q-points): 9.7 min on 16 vCPUs (AMD EPYC).", "Together these used 7.1 vCPU-hours."]}}